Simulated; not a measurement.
{"formula": "AcSbO2Se", "space_group": "Cmcm", "property": "electric field gradients and quadrupole couplings", "method": {"name": "r²SCAN", "program": "dft", "known_error": "In our tests on 74 crystals, 83 quadrupole couplings of various elements lay typically 10% from the measured ones, and within 25% four times in five, though small ones can be far off."}, "notes": ["The gradients are for atoms at rest. Vzz is the tensor's principal value of largest size. A coupling is the size of eQVzz/h, for the isotope's tabulated quadrupole moment Q (Stone, IAEA, INDC(NDS)-0833, 2021).", "Spin–orbit coupling is left out, which can move the gradients at and beside Sb. In our tests it moved some heavy elements' by next to nothing, and Bi's in Bi₂Se₃ by over half.", "We haven't compared a gradient at Ac with measurement, so the known error doesn't cover it.", "The remaining notes are on the crystal's structure and ground state.", "The gap in r²SCAN is typically 20 to 30% too narrow, by our tests."], "values": {"sites": {"Ac": {"Vzz_1e21_V_per_m2": 9.05, "asymmetry": 0.17}, "Sb": {"Vzz_1e21_V_per_m2": -23.8, "asymmetry": 0.16, "Vzz_axis": "along b", "isotope": "121Sb", "quadrupole_coupling_size_MHz": 312, "highest_NQR_line_MHz": 93.2}, "O": {"Vzz_1e21_V_per_m2": 5.85, "asymmetry": 0.79, "isotope": "17O", "quadrupole_coupling_size_MHz": 3.62, "highest_NQR_line_MHz": 0.992}, "Se": {"Vzz_1e21_V_per_m2": -1.79, "asymmetry": 0.22}}}, "structure": {"cell": {"a": 5.698, "b": 12.5, "c": 5.562}, "sites": [["Ac", "4c", 0, 0.129, 0.25], ["Sb", "4c", 0, 0.4232, 0.25], ["O", "8e", 0.2735, 0, 0], ["Se", "4c", 0, 0.7532, 0.25]], "relaxed_in": "r²SCAN", "starting_structure": "a calculated one from the Alexandria database"}, "ground_state": {"method": "r²SCAN", "program": "dft", "energy_above_hull_meV_per_atom": 0, "magnetic_order": "none"}, "notes_on_the_results": {"notes": ["By Löwdin's projections, Sb's p orbital along the axis of Vzz holds 0.80 electrons, and the two across it 0.54 each on average. These counts move charge from anions to cations, so they compare only between sites with like neighbours, and to about 0.03 electron. In our tests such counts followed large changes of a gradient, but not always those of about 10%."]}, "run_times": {"this_property": ["r²SCAN single point with electric field gradients (10 atoms, 200 k-points): 12 s on 4 vCPUs (AMD EPYC).", "r²SCAN single point (10 atoms, 200 k-points): 26 s on 4 vCPUs (AMD EPYC).", "Together these used 2.5 vCPU-minutes."]}}